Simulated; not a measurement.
{"formula": "Na3PaI6Br2", "space_group": "C2/m", "property": "orbital make-up of the electronic states", "method": {"name": "r²SCAN+rVV10, with Löwdin's projections of the states", "program": "our DFT code", "known_error": "In our tests on 61 crystals, our DFT code and VASP agreed within 0.05 eV on a centre and 1 point on a share nine times in ten, but another choice of orbitals often changes a share by 10 to 60% of itself, and typically moves a centre by 0.1 eV, or by 0.3 for an early metal's d and 0.7 for a metal's p."}, "notes": ["Our DFT code projects the states on free atoms' orbitals, made orthogonal by Löwdin's method, and our own script averages over energy, so counts and shares are approximate.", "A shell's centre is the mean energy of the middle 80% of its filled states, over all its element's atoms, and its marks are the means around their 10% and 90% points. Its count includes its share of the bonds, so a formally empty shell has one too.", "Energies are from the valence-band top, and states are counted down to −12 eV, or −17 for Pa 6d, I 5p and Br 4p. A shell may have gaps between its marks, so its centre is a mean and needn't be a level. Weight in a distant band can pull a mark far out, and the centre too.", "In reality the 5f states of Pa are much changed by spin–orbit coupling and by correlation, which are left out, so their figures are only a rough guide.", "The shares of the highest filled and the lowest empty state are means over any states that are degenerate with them. Those within 0.3 eV can differ, since a flatter band nearby can outweigh that state.", "The rest of the states lies in shells that aren't named, such as most elements' outer s, or in no orbital, as between the atoms. Most metals' empty p shells aren't projected on, so their neighbours' counts and shares take in part of that weight.", "The d shell of Pa is wide enough to take in part of the neighbours' states, so its weight in the filled states can be too high.", "These states are calculated without spin–orbit coupling, which would split Br 4p and I 5p.", "The remaining notes are on the crystal's structure and ground state.", "Few compounds of Pa have been made, so a missing competing phase is likelier than usual.", "Where empty 5f levels set the gap, that in r²SCAN+rVV10 can be far narrower than a hybrid functional's, and we haven't tested it against measurement.", "With spin–orbit coupling a gap in r²SCAN+rVV10 is usually too narrow, so it needn't be nearer the real one than the gap without."], "structure": {"cell": {"a": 15.944, "b": 8.425, "c": 7.214, "beta": 107.06}, "sites": [["Na", "2a", 0, 0, 0], ["Na", "4f", 0.25, 0.25, 0.5], ["Pa", "2d", 0, 0.5, 0.5], ["I", "4i", 0.3861, 0, 0.7578], ["I", "8j", 0.107, 0.2518, 0.7479], ["Br", "4i", 0.1607, 0, 0.2732]], "relaxed_in": "r²SCAN+rVV10", "starting_structure": "a calculated one from the Alexandria database"}, "values": {"filled_shells": {"Pa 6d": {"electrons_per_atom": 2.8, "centre_eV": null, "lower_mark_eV": null, "upper_mark_eV": -1.4}, "Pa 5f": {"electrons_per_atom": 1.7, "centre_eV": -1.05, "lower_mark_eV": -1.8, "upper_mark_eV": -0.4}, "I 5p": {"electrons_per_atom": 5.2, "centre_eV": -1.48, "lower_mark_eV": -2.6, "upper_mark_eV": -0.4}, "Br 4p": {"electrons_per_atom": 5.8, "centre_eV": -0.64, "lower_mark_eV": -1.7, "upper_mark_eV": -0.2}}, "shares_within_0.3_eV_of_the_valence_band_top_percent": {"Br 4p": 59, "I 5p": 38, "Pa 5f": 2, "Pa 6d": 1, "the rest": 1}, "shares_within_0.3_eV_of_the_conduction_band_bottom_percent": {"Pa 5f": 93, "I 5p": 6, "the rest": 1}, "shares_of_the_highest_filled_state_percent": {"I 5p": 86, "Br 4p": 13, "Pa 6d": 1}, "shares_of_the_lowest_empty_state_percent": {"Pa 5f": 100}}, "ground_state": {"method": "r²SCAN+rVV10", "program": "our DFT code", "energy_above_hull_meV_per_atom": 77, "magnetic_order": "none"}, "notes_on_the_results": {"notes": ["Part of Pa 6d lies far down, among the s bands, which pull its lower mark down to −11.7 eV, and can pull its centre too, which comes out at −3.37 eV, so neither is given as a value."]}, "run_times": {"this_property": ["Our DFT code, r²SCAN+rVV10 single point with density of states (12 atoms, 4×4×4 k-mesh, 8×8×8 k-mesh for the density of states): 75 s on 16 vCPUs (Intel Xeon)."]}}